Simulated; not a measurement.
{"formula": "AgMgCo2F8", "space_group": "Amm2", "property": "Bader charges", "method": {"name": "r²SCAN+U (U = 2.3 eV on Co), with Bader's analysis of the density", "program": "our DFT code", "known_error": "In our tests on over 100 crystals, our DFT code's and VASP's mean charges of an element differed by 0.01 e in the median, and by about 0.3 e at most, in perchlorates, where our DFT code's match a calculation with all the electrons."}, "notes": ["Sites are numbered by element in the order of the structure's list, and are given only where an element's atoms differ by 0.05 e or more.", "A Bader charge is not an oxidation state: in a salt it's usually smaller, and in an alloy it also counts how the atoms share the space.", "Our own script averages the atoms' charges, and gives any maximum of the density on a bond between two like atoms of a non-metal or metalloid to those atoms.", "The remaining notes are on the crystal's structure and ground state.", "r²SCAN+U can choose the wrong magnetic order, or give one to a crystal that really has none.", "With a U, an order of the d orbitals can distort a crystal far more than it really does."], "caution": "The crystal's structure or ground state is in some doubt; see the notes after the results.", "structure": {"cell": {"a": 6.513, "b": 6.692, "c": 6.7}, "sites": [["Ag", "2a", 0, 0, 0], ["Mg", "2b", 0.5, 0, 0.0021], ["Co", "4c", 0.2604, 0, 0.5017], ["F", "4c", 0.2803, 0, 0.2069], ["F", "4c", 0.2802, 0, 0.7969], ["F", "4d", 0, 0.1843, 0.5061], ["F", "4e", 0.5, 0.201, 0.5]], "relaxed_in": "r²SCAN+U (U = 2.3 eV on Co)", "starting_structure": "a calculated one from the Alexandria database"}, "values": {"mean_charges_e": {"Ag": 1.22, "Mg": 1.8, "Co": 1.62, "F": -0.78}, "charges_of_unlike_sites_e": {"F1": -0.8, "F2": -0.8, "F3": -0.72, "F4": -0.81}, "mean_basin_volumes_Å3": {"Ag": 15.3, "Mg": 4.5, "Co": 9.3, "F": 13.5}}, "ground_state": {"method": "r²SCAN+U", "program": "our DFT code", "energy_above_hull_meV_per_atom": 43, "magnetic_order": "antiferromagnetic"}, "notes_on_the_results": {"notes": ["The remaining notes are on the crystal's structure and ground state.", "The crystal's structure is within 0.1 Å of space group Cmmm.", "The crystal's relaxation began in space group Cmmm with 12 atoms in the primitive cell, and didn't keep that symmetry.", "The crystal has moments on Ag, which has no U, and in our tests on such compounds the gap in r²SCAN+U was typically a third of HSE06's."]}, "run_times": {"this_property": ["Our DFT code, r²SCAN+U single point with Bader charges (24 atoms, 384 k-points, spin-polarised): 85 s on 16 vCPUs (AMD EPYC)."]}}